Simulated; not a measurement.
{"formula": "LaBiO3", "space_group": "Pnma", "property": "band gap under pressure", "method": {"name": "r²SCAN, from cells of slightly less and more volume with the shape and atoms relaxed, at 0 K", "program": "dft", "known_error": "In our tests of r²SCAN on nine mostly stiff crystals without moments, the gap's dE/d ln V was on average 1.0 eV from the measured one and its dE/dP 7 meV per GPa, though a soft crystal's error per GPa can be many times that."}, "notes": ["The slopes leave out spin–orbit coupling, which can change them.", "The remaining notes are on the crystal's structure and ground state.", "With spin–orbit coupling a gap in r²SCAN is usually too narrow, so it needn't be nearer the real one than the gap without."], "caution": "Some of these results are doubtful; see the notes after them.", "values": {"gap_slope_with_pressure_meV_per_GPa": 5.3, "gap_slope_with_log_volume_eV": -0.48, "least_direct_gap_slope_with_log_volume_eV": -0.83, "hydrostatic_bulk_modulus_GPa": 91.6}, "structure": {"cell": {"a": 6.55, "b": 8.756, "c": 6}, "sites": [["La", "4a", 0, 0, 0], ["Bi", "4c", 0.0225, 0.25, 0.4868], ["O", "4c", 0.4345, 0.25, 0.6736], ["O", "8d", 0.1728, 0.5764, 0.6508]], "relaxed_in": "r²SCAN", "starting_structure": "a calculated one from the Alexandria database"}, "ground_state": {"method": "r²SCAN", "program": "dft", "energy_above_hull_meV_per_atom": 79, "band_gap_eV": 3.26, "band_gap_with_spin_orbit_eV": 2.9, "magnetic_order": "none"}, "notes_on_the_results": {"notes": ["With 2% less and more volume (steps of 0.02 in ln V), and the shape and atoms relaxed, the pressure changes by +1.92 and −1.75 GPa, which is a bulk modulus of 91.6 GPa. Each 1% of volume changes a by 0.37%, b by 0.48% and c by 0.15%.", "The r²SCAN gap changes by +9 meV when squeezed and by −11 meV when stretched, so dE/d ln V is −0.48 eV and dE/dP is 5.3 meV per GPa.", "The least direct gap changes by +17 meV when squeezed and by −16 meV when stretched, so its dE/d ln V is −0.83 eV and its dE/dP is 9.1 meV per GPa.", "A slope of under 1 eV in the volume is within the method's error, so even its sign is unsure.", "The remaining notes are on the crystal's structure and ground state.", "Without spin–orbit coupling, a wide gap in r²SCAN of an oxide of Bi is typically within about 10% of the measured edge of absorption."]}, "run_times": {"this_property": ["r²SCAN relaxation in a fixed cell, 6 runs (20 atoms, 120 k-points): from 19 s (3 steps) to 29 s (5 steps) on 16 vCPUs (AMD EPYC), summing to 2.3 min.", "r²SCAN single point with band energies, 3 runs (20 atoms, bands at 48 k-points): from 11 s (36 k-points) to 11 s (24 k-points) on 16 vCPUs (AMD EPYC), summing to 33 s.", "Together these used 46 vCPU-minutes."]}}